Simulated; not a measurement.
{"formula": "CuFeCl5", "space_group": "P-1", "property": "magnetic ground state among collinear orders", "method": {"name": "r²SCAN+U+rVV10 (U = 2.5 eV on Fe)", "program": "dft", "known_error": "On oxides and halides with a U in our tests, it told rightly whether a magnet has a net moment or is an antiferromagnet in 158 of 184, missed measured ordered moments by 0.3 μB on average, and gave an order to 10 of 11 that really have none. Its competing phases and elements may have used any of our builds. Put on one zero, their energies agreed within 0.13 meV per atom in nine of ten, but about one magnetic run in fifty ended in another state."}, "notes": ["The moments are spins alone, and a site's is that within a sphere whose radius is about 0.4 of its atom's shortest bond.", "A label such as Cu1 counts that element's sites, in the structure's order.", "r²SCAN binds monovalent Cu in halides too weakly against divalent Cu and the metal, by 0.3 to 0.5 eV for each Cu atom in our tests against measurement. So it makes the real CuCl, CuBr and CuI unstable, and halides with less Cu too stable."], "caution": "Some of these results are doubtful; see the notes after them.", "values": {"magnetic_order": "antiferromagnetic", "kind_of_order_is_decided_in_this_method": true, "net_moment_μB_per_formula_unit": 0.0, "site_moments_μB": {"Cu1": [0.52, -0.52], "Cu2": [0.48, -0.48], "Fe": [3.84, -3.84], "Cl4": [0.17, -0.17], "Cl2": [0.16, -0.16], "Cl5": [0.05, -0.05], "Cl3": [0.05, -0.05]}, "list_of_orders": [{"order": "the ground state's order (spins opposed in all of the Fe–Fe pairs at 4.72 Å, all at 4.86 Å, all at 5.30 Å and none at 5.39 Å)", "energy_meV_per_magnetic_atom": -41}, {"order": "spins opposed in all of the Fe–Fe pairs at 4.72 Å, all at 4.86 Å, none at 5.30 Å and none at 5.39 Å", "energy_meV_per_magnetic_atom": -18.9}, {"order": "spins opposed in all of the Fe–Fe pairs at 4.72 Å, all at 4.86 Å, all at 5.30 Å and all at 5.39 Å", "energy_meV_per_magnetic_atom": -15.2}, {"order": "spins opposed in all of the Fe–Fe pairs at 4.72 Å, none at 4.86 Å, all at 5.30 Å and all at 5.39 Å", "energy_meV_per_magnetic_atom": -14.2}, {"order": "parallel spins on Fe with Cu1 and Cu2 opposed", "energy_meV_per_magnetic_atom": 0}]}, "structure": {"cell": {"a": 6.633, "b": 6.774, "c": 8.657, "alpha": 108.95, "beta": 108.65, "gamma": 97.03}, "sites": [["Cu", "1a", 0, 0, 0], ["Cu", "1b", 0, 0, 0.5], ["Fe", "2i", 0.3992, 0.6035, 0.2469], ["Cl", "2i", 0.0097, 0.1228, 0.2849], ["Cl", "2i", 0.2294, 0.7207, 0.0469], ["Cl", "2i", 0.2382, 0.3174, 0.7004], ["Cl", "2i", 0.3303, 0.7316, 0.4835], ["Cl", "2i", 0.3353, 0.2451, 0.1038]], "relaxed_in": "r²SCAN+U+rVV10 (U = 2.5 eV on Fe)", "starting_structure": "a calculated one from the Alexandria database"}, "ground_state": {"method": "r²SCAN+U+rVV10", "program": "dft", "energy_above_hull_meV_per_atom": 95}, "notes_on_the_results": {"notes": ["By their coarse meshes of k-points, the list's energies can be several meV off.", "The crystal's relaxation began in space group C2/c with 14 atoms in the primitive cell, and didn't keep that symmetry.", "Spins are opposed in all of the Cu1–Fe pairs at 4.04 Å and in none at 4.54 Å. The spins form alternating (012) layers, 2.8 Å apart. The pairs that Cl bridges at over 140° are Cu–Cl–Cu at 4.33 Å (141°), all opposed; and Cu–Cl–Fe at 4.54 Å (142°), all parallel.", "This is the lowest state found from 54 collinear starts. The list's distances and energies, per magnetic atom, are from rougher runs with fewer k-points, on one structure close to the final one. With the two compared states relaxed and with the full k-points, this state lies 37 meV per magnetic atom below the state whose large Fe spins are parallel. The list leaves out further states, from −13.6 up. The atoms that count as magnetic here are half of the Cu and all of the Fe.", "Parallel spins gain 30 meV per magnetic atom by a distortion that changes the crystal's symmetry, to which an opposed order led, and the comparison allows for that.", "The crystal has moments on Cu, which has no U, and in our tests on such compounds the gap in r²SCAN+U+rVV10 was typically a third of HSE06's."]}}